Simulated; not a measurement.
{"formula": "FeZrTe", "space_group": "F-43m", "property": "effective masses", "method": {"name": "r²SCAN without spin–orbit coupling or phonons, as the bare bands' conductivity masses, averaged over each edge's carriers at 300 K", "program": "The DFT code and BoltzTraP2 26.3.1", "known_error": "We have no test on the edges of a gap that may lie between d levels, whose masses depend strongly on the functional."}, "notes": ["The distance to the next band is the least at one k-point, among the states within 0.1 eV of the edge.", "Spin–orbit coupling splits a degenerate valence top, and in our tests on nine cubic crystals made the holes' density-of-states mass 1.8 times lighter.", "Coordinates of k are in the reciprocal axes of the conventional cell.", "The remaining notes are on the crystal's structure and ground state.", "The gap in r²SCAN is typically 20 to 30% too narrow, by our tests.", "r²SCAN puts the magnetic metals Cr, Fe and Co too low in energy beside many of their compounds, so this crystal's energy above the hull may be too high."], "structure": {"cell": {"a": 6.056}, "sites": [["Fe", "4a", 0, 0, 0], ["Zr", "4c", 0.25, 0.25, 0.25], ["Te", "4d", 0.75, 0.75, 0.75]], "relaxed_in": "r²SCAN", "starting_structure": "a calculated one from the Alexandria database"}, "values": {"electron_mass_mₑ": 1.4, "electron_density_of_states_mass_mₑ": 5.7, "effective_density_of_conduction_states_at_300_K_per_cm3": 3.4e+20, "conduction_bottom_at": "near k = (0.5, 0, 0)", "distance_to_the_next_conduction_band_eV": 0.09, "hole_mass_mₑ": 1.1, "hole_density_of_states_mass_mₑ": 4.1, "effective_density_of_valence_states_at_300_K_per_cm3": 2.1e+20, "valence_top_at": "L", "distance_to_the_next_valence_band_eV": 0.0}, "ground_state": {"method": "r²SCAN", "program": "dft", "energy_above_hull_meV_per_atom": 250, "magnetic_order": "none"}, "notes_on_the_results": {"notes": ["Two bands meet at the valence top, to within 5 meV."]}, "run_times": {"this_property": ["r²SCAN single point with band energies, 7 runs (3 atoms, 6×6×6 k-mesh): from 5 s (bands at 1 k-point) to 13 s (bands at 320 k-points) on 4 vCPUs (AMD EPYC), summing to 66 s.", "BoltzTraP2, band interpolation and Boltzmann transport (3 atoms, 5 bands, 522 irreducible k-points): 46 s on 4 vCPUs (AMD EPYC).", "Together these used 7.5 vCPU-minutes."]}}